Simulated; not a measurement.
{"formula": "SrAg4F12", "space_group": "Im-3m", "property": "optical response and colour of a metal", "method": {"name": "r²SCAN", "program": "dft", "known_error": "In our tests on 21 metals, its reflectance near 633 nm missed the measured one by 4 percentage points in the median, but by 19 to 28 in copper, TiN and AuAl₂, and in an earlier test by 38 in VN."}, "notes": ["The spectrum is that of independent particles, without local fields or spin–orbit coupling. The free electrons' damping isn't calculated, but taken as 0.1 eV. The transitions between bands are smeared by 0.1 eV, and their lifetimes, which would smooth peaks and dips, are left out.", "A reflectance is a flat surface's at normal incidence, and the colour is that of its mirror reflection in daylight. They and ε are means over polarisations. The film is free-standing and has that mean ε, and the sunlight is AM1.5G. The sphere is far smaller than the wavelength, and a value for a range is a mean over photon energy.", "r²SCAN puts the filled d bands of Ag too high, so any transitions from them begin too low, in a true metal by some tenths of an eV.", "The lowest plasmon is taken as the first energy at which ε₁ rises through zero with an ε₂ under 2, or under 5 if that zero is sharp. The strongest peak of energy loss can lie far higher."], "caution": "The crystal's structure or ground state is in some doubt; see the notes after the results.", "structure": {"cell": {"a": 8.345}, "sites": [["Ag", "8c", 0.25, 0.25, 0.25], ["Sr", "2a", 0, 0, 0], ["F", "24h", 0, 0.2308, 0.2308]], "relaxed_in": "r²SCAN", "starting_structure": "a calculated one from the Alexandria database"}, "values": {"unscreened_plasma_energy_of_free_electrons_eV": 3.63, "lowest_plasmon_eV": 3.62, "interband_onset_eV": null, "width_of_clear_window_above_plasmon_eV": 7.89, "reflectance_percent": {"450 nm": 40, "550 nm": 77, "633 nm": 83, "650 nm": 83}, "permittivity_at_633_nm": {"ε1": -4.5, "ε2": 1.1}, "interband_ε2": {"0.5 eV": 11, "0.75 eV": 11, "1 eV": 9.5, "1.25 eV": 7.8, "1.5 eV": 5.7, "2 eV": 0.91, "3 eV": 0.84, "5 eV": 0.15}, "plasmonic_quality_−ε1/ε2_at_633_nm": 3.9, "colour_CIELAB": {"L*": 90, "a*": -6, "b*": 27, "C*": 28}, "sunlight_absorbed_by_an_opaque_piece_percent": 30, "daylight_through_a_10_nm_film_percent": 88, "absorption_of_a_small_sphere_in_water_um2_per_um3": {"400 to 700 nm": 76, "700 to 1350 nm": 13}, "mean_interband_ε2_from_800_to_2500_nm": 9.1}, "ground_state": {"method": "r²SCAN", "program": "dft", "energy_above_hull_meV_per_atom": 36, "magnetic_order": "none"}, "notes_on_the_results": {"notes": ["With the transitions between bands, the lowest plasmon lies at 3.62 eV, where the mean ε₁ rises through zero and ε₂, with the free electrons' part, is 0.35.", "Up to 8 eV, the mean ε₂ of the transitions between bands has local peaks of 0.88 at 2.9 eV and 0.88 at 6.9 eV. It is already over 1 at 0.3 eV, the lowest energy that is looked at, so no onset is given. But it falls under 1 higher up. Counting only energies below 5 eV, it stays there longest from 1.95 eV, and that stretch ends at 11.50 eV. It stays under 1 from the plasmon up to 11.50 eV, which is a clear window of 7.89 eV.", "Between 0.5 and 5 eV, a small sphere of it in water absorbs with its most prominent peak at 2.11 eV, where its cross-section for each volume is 242 μm² per μm³ and ε is −3.4 + 0.91i. The sphere's plasmon needs ε₁ near −3.5 and a small ε₂.", "The remaining notes are on the crystal's structure and ground state.", "The crystal's relaxation began in space group Im-3 with 17 atoms in the primitive cell, and ended within 0.03 Å of the higher symmetry of space group Im-3m.", "By the formula's charges, there are holes on its Ag or its anions, which r²SCAN may spread too far. So the real crystal may have moments or a gap, as most other salts with such holes do in our calculations."]}, "run_times": {"this_property": ["r²SCAN single point with independent-particle optics (17 atoms, 6×6×6 k-mesh, 91 empty bands): 29 min on 4 vCPUs (AMD EPYC)."]}}